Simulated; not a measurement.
{"formula": "AcTaS4", "space_group": "I4_1/amd", "property": "spin–orbit splittings at the band edges", "method": {"name": "r²SCAN with spin–orbit coupling", "program": "dft", "known_error": "In our tests on 11 semiconductors with no atom heavier than tellurium, r²SCAN's split-off energies were typically 5% under the measured ones (in Carrier and Wei, arXiv:cond-mat/0403409), while its gaps are usually too narrow, and its spin splittings have had only one test against measurement (Sakano et al., arXiv:1205.3005)."}, "notes": ["The bands, and so the gap, were made self-consistent with spin–orbit coupling, with no atom moved.", "The crystal has an inversion, which with time reversal keeps every level twofold, so no band's spins are split.", "Coordinates of k are in the reciprocal axes of the conventional cell.", "The remaining notes are on the crystal's structure and ground state.", "The gap in r²SCAN+rVV10 is typically 20 to 30% too narrow, by our tests."], "values": {"r²SCAN_gap_without_the_coupling_eV": 2.13, "r²SCAN_gap_with_the_coupling_eV": 2.13, "valence_top_at": "near k = (0, 0, 0.33)", "conduction_bottom_at": "Γ", "valence_spin_splitting_meV": 0, "valence_spin_splitting_coefficient_α_eV_Å": 0, "conduction_spin_splitting_meV": 0, "conduction_spin_splitting_coefficient_α_eV_Å": 0}, "structure": {"origin_choice": 2, "cell": {"a": 9.494, "c": 7.923}, "sites": [["Ac", "4a", 0, 0.75, 0.125], ["Ta", "4b", 0, 0.25, 0.375], ["S", "16h", 0, 0.0641, 0.1969]], "relaxed_in": "r²SCAN+rVV10", "starting_structure": "a calculated one from the Alexandria database"}, "ground_state": {"method": "r²SCAN+rVV10", "program": "dft", "energy_above_hull_meV_per_atom": 44, "magnetic_order": "none"}, "notes_on_the_results": {"notes": ["Without the coupling, neither edge is a threefold level that lies clear of the other bands, so no split-off energy is given."]}, "run_times": {"this_property": ["r²SCAN single point, 2 runs (12 atoms): 9 s (3×3×3 k-mesh) and 14 s (5×5×5 k-mesh) on 4 vCPUs (Intel Xeon).", "r²SCAN single point with band energies, 3 runs (12 atoms, 3×3×3 k-mesh): from 14 s (bands at 11 k-points) to 26 s (bands at 39 k-points) on 4 vCPUs (Intel Xeon), summing to 55 s.", "r²SCAN+SOC single point with band energies (12 atoms, 3×3×3 k-mesh, with a search for the band edges over many further k-points): 2.6 min on 16 vCPUs (Intel Xeon).", "Together these used 47 vCPU-minutes."]}}